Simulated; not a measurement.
{"formula": "K2Tb2ZrSe6", "space_group": "C2/m", "property": "effective masses", "method": {"name": "r²SCAN+rVV10 without spin–orbit coupling or phonons, as the bare bands' conductivity masses, averaged over each edge's carriers at 300 K", "program": "Our DFT code and BoltzTraP2 26.3.1", "known_error": "We have no test with 4f electrons in the core, and in our tests against HSE06 with spin–orbit coupling, r²SCAN's mean masses were 8% off for the electrons of 12 semiconductors and 13% off for the holes of nine, which were mostly too light."}, "notes": ["A carrier's mass is the harmonic mean over directions.", "The distance to the next band is the least at one k-point, among the states within 0.1 eV of the edge.", "Real 4f levels, which are left out, can lie within the gap, and then take the place of a band edge.", "Coordinates of k are in the reciprocal axes of the conventional cell.", "The remaining notes are on the crystal's structure and ground state.", "Tb is calculated as trivalent, with its 4f electrons held in the core, so their moment and levels are left out. Its PAW file is pslibrary's, regenerated with an added f projector that was set by agreement with VASP.", "The gap in r²SCAN+rVV10 is typically 20 to 30% too narrow, by our tests."], "structure": {"cell": {"a": 7.043, "b": 12.113, "c": 8.049, "beta": 107.42}, "sites": [["K", "4g", 0, 0.1707, 0], ["Tb", "4h", 0, 0.3332, 0.5], ["Zr", "2c", 0, 0, 0.5], ["Se", "4i", 0.2478, 0, 0.2978], ["Se", "8j", 0.2296, 0.1583, 0.7036]], "relaxed_in": "r²SCAN+rVV10", "starting_structure": "a calculated one from the Alexandria database"}, "values": {"electron_mass_mₑ": 0.7, "electron_masses_by_direction_mₑ": {"along b": 0.44, "at 4° from the normal to the bc plane": 0.72, "at 4° from c": 1.6}, "electron_density_of_states_mass_mₑ": 1.2, "effective_density_of_conduction_states_at_300_K_per_cm3": 3.2e+19, "conduction_bottom_at": "zone-boundary point k = (0, 1, 0)", "distance_to_the_next_conduction_band_eV": 0.27, "hole_mass_mₑ": 0.65, "hole_masses_by_direction_mₑ": {"along b": 0.41, "along a": 0.47, "normal to the ab plane": 8.3}, "hole_density_of_states_mass_mₑ": 1.3, "effective_density_of_valence_states_at_300_K_per_cm3": 3.6e+19, "valence_top_at": "Γ", "distance_to_the_next_valence_band_eV": 0.01}, "ground_state": {"method": "r²SCAN+rVV10", "program": "our DFT code", "energy_above_hull_meV_per_atom": 14, "magnetic_order_without_4f_moments": "none"}, "run_times": {"this_property": ["Our DFT code, r²SCAN+rVV10 single point with band energies, 6 runs (11 atoms, 30 k-points): from 16 s (bands at 87 k-points) to 58 s (bands at 320 k-points) on 16 vCPUs (Intel Xeon), summing to 3.0 min.", "BoltzTraP2, band interpolation and Boltzmann transport (11 atoms, 5 bands, 665 irreducible k-points): 39 s on 4 vCPUs (AMD EPYC).", "Together these used 51 vCPU-minutes."]}}